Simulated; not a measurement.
{"formula": "KNa3Cl4", "space_group": "Cmmm", "property": "Bader charges", "method": {"name": "r²SCAN+rVV10, with Bader's analysis of the density", "program": "our DFT code", "known_error": "In our tests on over 100 crystals, our DFT code's and VASP's mean charges of an element differed by 0.01 e in the median, and by about 0.3 e at most, in perchlorates, where our DFT code's match a calculation with all the electrons."}, "notes": ["A Bader charge is not an oxidation state: in a salt it's usually smaller, and in an alloy it also counts how the atoms share the space.", "Our own script averages the atoms' charges, and gives any maximum of the density on a bond between two like atoms of a non-metal or metalloid to those atoms.", "The remaining notes are on the crystal's structure and ground state.", "The gap of a halide in r²SCAN+rVV10 is typically 25 to 35% too narrow, by our tests."], "values": {"mean_charges_e": {"K": 0.83, "Na": 0.88, "Cl": -0.87}, "mean_basin_volumes_Å3": {"K": 19.2, "Na": 9.5, "Cl": 35.8}}, "structure": {"cell": {"a": 8.171, "b": 11.512, "c": 4.052}, "sites": [["K", "2a", 0, 0, 0], ["Na", "2b", 0.5, 0, 0], ["Na", "4f", 0.25, 0.25, 0.5], ["Cl", "4h", 0.2697, 0, 0.5], ["Cl", "4i", 0, 0.2593, 0]], "relaxed_in": "r²SCAN+rVV10", "starting_structure": "a calculated one from the Alexandria database"}, "ground_state": {"method": "r²SCAN+rVV10", "program": "our DFT code", "energy_above_hull_meV_per_atom": 25, "magnetic_order": "none"}, "run_times": {"this_property": ["Our DFT code, r²SCAN+rVV10 single point with Bader charges (8 atoms, 224 k-points): 15 s on 4 vCPUs (Intel Xeon)."]}}